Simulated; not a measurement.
{"material": "amorphous SiO₂/largely crystalline HfO₂ with an oxide layer of 50% Sm and 50% Te", "family": "dipole layers between amorphous silica and largely crystalline hafnia", "design": {"dopant": "Sm", "codopant": "Te", "share": 50}, "added_cations_1e14_per_cm2": {"Sm": 3.63, "Te": 3.63}, "method": "Learned potentials made this structure. NEP89 quenched the two films, and PET-MAD relaxed them, and then, with every mass set to 25 u, melted the middle of the stack at 5000 K, held it at 3200 K for 4.5 ps, cooled it to 1400 K in 9 ps and then to 100 K, and relaxed it. r²SCAN in our DFT code at 500 eV (PAW, Γ point, dipole correction) then relaxed it for up to 12 steps, towards 0.12 eV/Å. Atoms tagged 0 stayed where the potentials put them, and those tagged 2 moved as one body. The undoped stacks' and crystalline oxides' values were calculated beforehand in our DFT code, with the same PAW files. A threshold shift is the vacuum step of a blank, which is the same stack with a layer of HfO₂, less this stack's. The learned potential is poor for open 4f shells, so it melted Y in place of Sm, and only the DFT relaxation tells the two apart. There Sm is trivalent, with its 4f electrons held in the core, so their levels are left out of the gap.", "check_against_measurements": "This method missed its check: for six elements, differences between mean shifts were 0.32 V off, where 0.25 was allowed and predicting no change gives 0.44. That supports a large change's direction, and not its size. The other quantities are unchecked. No measured shift was compared for Sm. No measured shift was compared for Te.", "limits": "There is no silicon channel, gate metal or fixed charge, and the layer was put at the interface by hand. The potentials have no explicit long-range electrostatics. PET-MAD's energies favour large dipoles more than r²SCAN's do, so it probably exaggerates differences between layers. The slab's free faces can set its gap. The melt's height is fixed by an assumed volume for each oxide, which the added thickness mostly repeats.", "note": "This is one small glass. Its step scatters from glass to glass by 0.6 to 1.2 V, depending on the layer, so only the mean of many is a prediction. A state's shares are as our DFT code divides it among the atoms, and another division would give other shares.", "caution": "Some of these results are doubtful; see the notes after them.", "zero_of_the_shifts": "The blank only adds HfO₂ to HfO₂, which should shift nothing, yet its vacuum step lies 0.26 ± 0.05 V from that of the stack with no layer, for an unknown cause. So the zero of these shifts is unsure by about that much, and those from the blank were mostly more negative than the measured ones.", "threshold_shift_of_all_cells_V": {"mean": -0.492, "standard_error": 0.078, "cells": 128, "mean_from_the_stack_with_no_layer": -0.228}, "r2SCAN": {"vacuum_step_hafnia_less_silica_eV": -0.775, "slab_gap_eV": 3.712, "highest_filled_state_shares": {"Si": 0.0, "O": 0.95, "Hf": 0.05, "Te": 0.0, "Sm": 0.0}, "lowest_empty_state_shares": {"Si": 0.02, "O": 0.47, "Hf": 0.03, "Te": 0.45, "Sm": 0.03}, "threshold_shift_V": -0.598, "largest_force_left_eV_per_angstrom": 0.358, "dopants": {"Sm": {"effective_coordination_number": 5.61, "oxygen_bond_angstrom": 2.351, "share_of_its_oxygens_on_Si": 0.17, "share_of_its_oxygens_on_Hf": 0.56}, "Te": {"effective_coordination_number": 2.99, "oxygen_bond_angstrom": 1.901, "share_of_its_oxygens_on_Si": 0.33, "share_of_its_oxygens_on_Hf": 0.25}}, "Si_O_Si_bridges": 44, "oxygens_on_one_Si": 8, "O_O_bonds": 0}, "structure_from_the_learned_potentials": {"cell_angstrom": [10.5, 10.5, 30.0], "elements": "Si Si Si O Si O Si O O O O Si Si Si Si O O Si O Si Si O O Si O Si O O Si O O Si O Si O Si Si O Si Si Si O O O O O O O O Si O O O O Si O O O O O O O O O O O O O O O O O O Hf Hf O O O O O O O O O Hf O O O O O O O O Hf O O O Hf O Hf O O Hf O Hf Hf Hf O O O Hf O O Hf Hf O O Hf O O Hf Hf O O O Hf Hf O O Hf Hf O Hf O O O O Hf Hf O O Hf O O O O Te Te Sm O O Te O O Sm Sm O O O O O O Te O Sm O", "tags": "1011110001110111010111011010011010000100011100000101010010010000010101112111121121112221222121112212112211222222221122221121211112112121121212211111111111111111111111", "positions_angstrom": [[2.968, 7.16, 11.342], [4.583, 10.281, 6.372], [5.542, 6.125, 11.236], [9.77, 2.049, 12.272], [9.567, 8.551, 12.49], [8.302, 3.699, 10.349], [7.96, 3.932, 8.757], [3.571, 0.845, 5.614], [2.392, 4.998, 7.876], [1.513, 3.984, 13.418], [5.998, 6.935, 9.917], [7.901, 6.035, 13.292], [2.43, 1.911, 6.131], [2.674, 0.781, 14.252], [4.425, 3.254, 10.648], [3.152, 0.632, 10.142], [4.439, 0.126, 7.975], [1.731, 4.489, 11.881], [9.932, 1.533, 7.63], [9.305, 4.695, 11.155], [9.84, 0.756, 11.378], [4.419, 6.99, 12.022], [4.771, 2.489, 9.152], [2.349, 10.314, 11.298], [5.169, 4.659, 10.667], [3.667, 1.329, 8.776], [3.206, 6.513, 9.875], [2.744, 3.464, 5.702], [8.448, 7.494, 6.928], [8.427, 7.577, 13.096], [2.893, 0.266, 12.734], [3.612, 7.319, 6.659], [1.97, 6.105, 12.076], [7.721, 10.218, 6.19], [0.664, 5.128, 6.01], [2.115, 6.365, 8.707], [6.062, 6.389, 8.397], [1.366, 1.449, 17.39], [2.249, 4.91, 6.251], [8.604, 1.15, 8.484], [9.87, 1.815, 6.026], [2.871, 3.632, 11.063], [9.93, 8.269, 10.922], [8.901, 6.061, 10.322], [9.361, 3.34, 5.689], [0.924, 1.578, 5.561], [7.606, 2.42, 8.299], [9.434, 7.773, 8.206], [8.337, 8.736, 5.888], [9.82, 7.219, 9.684], [4.711, 6.505, 7.537], [4.982, 2.306, 11.858], [7.852, 10.403, 7.803], [9.112, 10.132, 12.428], [9.651, 4.77, 6.432], [9.295, 4.494, 8.005], [0.723, 6.501, 9.434], [6.132, 10.405, 5.845], [3.072, 6.178, 5.602], [9.017, 4.985, 12.726], [4.128, 8.732, 6.072], [7.008, 7.414, 7.622], [8.808, 6.131, 6.098], [6.715, 4.896, 8.387], [2.352, 7.602, 7.668], [0.305, 8.484, 13.557], [8.712, 0.802, 5.447], [0.811, 0.197, 11.049], [2.51, 1.845, 7.758], [8.981, 0.788, 10.003], [6.65, 5.856, 12.329], [0.365, 4.299, 11.037], [8.635, 1.751, 24.48], [5.441, 8.814, 18.981], [8.385, 10.23, 20.415], [0.228, 9.066, 16.436], [3.73, 8.385, 17.899], [8.604, 3.502, 22.525], [1.973, 1.986, 20.345], [3.567, 10.429, 15.338], [0.95, 8.737, 24.553], [4.54, 1.76, 20.806], [3.682, 4.816, 15.287], [9.95, 5.211, 20.891], [4.759, 5.24, 23.01], [8.638, 8.744, 24.489], [8.602, 10.491, 22.533], [5.67, 6.713, 18.264], [5.879, 3.493, 22.713], [3.389, 1.744, 24.492], [8.607, 7.002, 22.524], [7.004, 3.051, 19.497], [0.634, 6.996, 22.724], [3.268, 3.594, 20.429], [4.753, 5.019, 20.841], [7.507, 5.671, 14.796], [3.39, 8.735, 24.48], [7.348, 6.993, 24.106], [4.481, 9.029, 20.751], [10.014, 5.248, 23.011], [4.188, 0.25, 18.596], [5.419, 7.601, 15.474], [7.343, 3.497, 24.106], [3.355, 6.973, 22.532], [8.83, 7.025, 20.396], [3.189, 0.141, 20.432], [10.015, 8.743, 23.023], [3.349, 10.496, 22.535], [3.35, 3.484, 22.526], [3.388, 5.231, 24.486], [10.015, 1.745, 23.018], [0.948, 1.746, 24.548], [0.945, 5.246, 24.544], [7.346, 10.495, 24.114], [6.878, 6.737, 16.45], [1.488, 5.754, 16.982], [0.627, 3.495, 22.727], [2.099, 10.491, 24.123], [6.199, 8.741, 24.537], [0.628, 10.493, 22.74], [8.738, 3.601, 20.396], [5.911, 4.917, 19.217], [6.194, 5.244, 24.535], [7.377, 8.356, 19.916], [8.635, 5.252, 24.476], [0.556, 5.254, 18.649], [5.59, 1.733, 18.81], [6.145, 1.805, 16.825], [6.619, 0.2, 19.588], [2.098, 6.987, 24.116], [8.69, 9.459, 16.988], [9.74, 8.794, 20.938], [4.758, 1.745, 23.016], [1.584, 10.128, 19.379], [6.196, 1.75, 24.539], [9.456, 1.645, 20.792], [9.328, 0.063, 18.624], [4.766, 8.739, 23.013], [0.489, 1.388, 19.064], [5.874, 10.494, 22.729], [4.442, 3.483, 18.721], [2.099, 3.491, 24.114], [5.88, 6.99, 22.715], [7.566, 5.399, 20.181], [7.247, 2.036, 13.607], [10.098, 3.437, 18.854], [6.765, 3.306, 15.704], [0.48, 7.533, 15.307], [3.565, 6.668, 16.6], [9.882, 6.82, 18.756], [6.682, 4.7, 17.128], [6.49, 1.135, 12.164], [3.414, 2.279, 14.399], [2.303, 7.95, 15.378], [5.732, 9.834, 15.325], [2.303, 9.947, 17.166], [8.175, 10.406, 15.4], [6.683, 9.09, 17.278], [5.724, 10.298, 13.188], [8.642, 7.571, 16.354], [8.582, 2.935, 15.788], [1.116, 0.966, 14.596], [2.287, 3.615, 15.151], [2.104, 5.002, 19.763], [9.429, 1.438, 14.344], [2.498, 8.692, 11.217]]}, "structure_after_r2SCAN": {"cell_angstrom": [10.5, 10.5, 30.0], "elements": "Si Si Si O Si O Si O O O O Si Si Si Si O O Si O Si Si O O Si O Si O O Si O O Si O Si O Si Si O Si Si Si O O O O O O O O Si O O O O Si O O O O O O O O O O O O O O O O O O Hf Hf O O O O O O O O O Hf O O O O O O O O Hf O O O Hf O Hf O O Hf O Hf Hf Hf O O O Hf O O Hf Hf O O Hf O O Hf Hf O O O Hf Hf O O Hf Hf O Hf O O O O Hf Hf O O Hf O O O O Te Te Sm O O Te O O Sm Sm O O O O O O Te O Sm O", "tags": "1011110001110111010111011010011010000100011100000101010010010000010101112111121121112221222121112212112211222222221122221121211112112121121212211111111111111111111111", "positions_angstrom": [[2.962, 7.154, 11.342], [4.583, 10.281, 6.372], [5.547, 6.132, 11.241], [9.727, 2.09, 12.24], [9.614, 8.605, 12.44], [8.293, 3.712, 10.347], [7.96, 3.932, 8.757], [3.571, 0.845, 5.614], [2.392, 4.998, 7.876], [1.429, 3.956, 13.361], [5.985, 6.939, 9.913], [7.953, 6.097, 13.242], [2.43, 1.911, 6.131], [2.824, 0.871, 14.15], [4.438, 3.25, 10.652], [3.132, 0.608, 10.103], [4.439, 0.126, 7.975], [1.717, 4.477, 11.839], [9.932, 1.533, 7.63], [9.315, 4.702, 11.129], [9.841, 0.779, 11.371], [4.408, 6.976, 12.026], [4.771, 2.489, 9.152], [2.351, 10.308, 11.272], [5.185, 4.654, 10.692], [3.667, 1.329, 8.776], [3.204, 6.507, 9.874], [2.744, 3.464, 5.702], [8.448, 7.494, 6.928], [8.479, 7.628, 13.048], [2.957, 0.317, 12.653], [3.612, 7.319, 6.659], [1.959, 6.09, 12.062], [7.721, 10.218, 6.19], [0.664, 5.128, 6.01], [2.115, 6.365, 8.707], [6.062, 6.389, 8.397], [1.357, 1.774, 17.225], [2.249, 4.91, 6.251], [8.604, 1.15, 8.484], [9.87, 1.815, 6.026], [2.881, 3.622, 11.058], [9.953, 8.304, 10.87], [8.905, 6.074, 10.312], [9.361, 3.34, 5.689], [0.924, 1.578, 5.561], [7.606, 2.42, 8.299], [9.434, 7.773, 8.206], [8.337, 8.736, 5.888], [9.829, 7.225, 9.674], [4.711, 6.505, 7.537], [5.021, 2.274, 11.821], [7.852, 10.403, 7.803], [9.1, 10.161, 12.38], [9.651, 4.77, 6.432], [9.295, 4.494, 8.005], [0.723, 6.496, 9.421], [6.132, 10.405, 5.845], [3.072, 6.178, 5.602], [9.044, 5.008, 12.697], [4.128, 8.732, 6.072], [7.008, 7.414, 7.622], [8.808, 6.131, 6.098], [6.715, 4.896, 8.387], [2.352, 7.602, 7.668], [0.373, 8.57, 13.453], [8.712, 0.802, 5.447], [0.816, 0.226, 11.069], [2.51, 1.845, 7.758], [9.003, 0.789, 9.986], [6.685, 5.897, 12.307], [0.368, 4.293, 10.968], [8.7, 2.061, 24.33], [5.498, 9.079, 18.819], [8.465, 10.541, 20.277], [0.277, 9.11, 16.377], [3.812, 8.634, 17.78], [8.669, 3.812, 22.376], [2.05, 2.288, 20.184], [3.81, 10.594, 15.185], [1.015, 9.047, 24.404], [4.614, 2.052, 20.658], [3.668, 4.944, 15.088], [10.05, 5.509, 20.727], [4.824, 5.549, 22.86], [8.703, 9.054, 24.34], [8.667, 10.8, 22.384], [5.721, 6.935, 18.155], [5.944, 3.803, 22.564], [3.454, 2.054, 24.342], [8.672, 7.311, 22.375], [7.076, 3.312, 19.385], [0.699, 7.306, 22.575], [3.342, 3.874, 20.275], [4.827, 5.3, 20.702], [7.572, 5.768, 14.752], [3.455, 9.044, 24.33], [7.413, 7.302, 23.956], [4.576, 9.319, 20.611], [10.08, 5.558, 22.862], [4.264, 0.512, 18.467], [5.51, 7.732, 15.296], [7.408, 3.807, 23.956], [3.42, 7.283, 22.382], [8.937, 7.333, 20.26], [3.269, 0.426, 20.283], [10.08, 9.052, 22.873], [3.414, 10.806, 22.386], [3.415, 3.794, 22.376], [3.453, 5.54, 24.336], [10.08, 2.055, 22.868], [1.013, 2.055, 24.399], [1.01, 5.555, 24.394], [7.411, 10.804, 23.964], [6.913, 6.905, 16.35], [1.413, 6.026, 16.793], [0.692, 3.805, 22.578], [2.164, 10.801, 23.974], [6.264, 9.05, 24.388], [0.693, 10.802, 22.59], [8.811, 3.892, 20.246], [5.986, 5.159, 19.104], [6.259, 5.554, 24.386], [7.537, 8.65, 19.646], [8.7, 5.562, 24.327], [0.601, 5.561, 18.545], [5.662, 1.99, 18.672], [6.192, 2.029, 16.692], [6.697, 0.458, 19.428], [2.163, 7.297, 23.967], [8.8, 9.477, 17.044], [9.808, 9.112, 20.811], [4.823, 2.054, 22.866], [1.652, 10.435, 19.242], [6.261, 2.06, 24.389], [9.54, 1.943, 20.644], [9.43, 0.31, 18.508], [4.831, 9.048, 22.864], [0.555, 1.672, 18.931], [5.939, 10.804, 22.58], [4.506, 3.74, 18.58], [2.164, 3.801, 23.965], [5.945, 7.299, 22.566], [7.689, 5.695, 19.959], [7.08, 1.702, 13.755], [10.151, 3.74, 18.715], [6.766, 3.504, 15.568], [0.559, 7.611, 15.227], [3.643, 6.811, 16.519], [10.085, 7.238, 18.682], [6.621, 4.873, 16.985], [6.573, 1.135, 12.036], [3.445, 2.415, 14.239], [2.355, 8.124, 15.252], [6.004, 10.027, 15.022], [2.34, 10.187, 16.955], [8.413, 10.434, 15.426], [6.751, 9.218, 17.117], [5.764, 10.126, 12.707], [8.723, 7.595, 16.367], [8.573, 3.16, 15.695], [1.3, 0.916, 14.649], [2.328, 3.705, 15.05], [2.235, 5.289, 19.507], [9.569, 1.569, 14.417], [2.492, 8.687, 11.208]]}, "notes_on_the_results": {"known_limit": "Where our DFT code holds a lanthanide's 4f shell in the core, it uses pslibrary's PAW files with an added f projector. That projector was set by agreement with VASP, so a repeat in VASP isn't wholly independent. "}, "run_times": ["melt and quench of 2 cells with the learned potential PET-MAD, 64 runs (166 atoms): 2,149 to 7,914 s each on 4 vCPUs (AMD EPYC, Intel Xeon).", "r²SCAN relaxation in our DFT code, 128 runs (166 atoms): 129 to 959 s each on 16 vCPUs (AMD EPYC, Intel Xeon).", "HSE06 single point in our DFT code, 4 runs (166 atoms): 522 to 1,186 s each on 16 vCPUs (AMD EPYC, Intel Xeon)."]}